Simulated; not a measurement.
{"formula": "La3CBi", "space_group": "Pnma", "property": "surface energy and work function", "of": {"face": "(0 0 1)", "termination": "La, with Bi at 0.46 Å beneath it as cut"}, "method": {"name": "r²SCAN+rVV10 on a slab", "program": "dft", "known_error": "In our r²SCAN tests, work functions were 0.2 eV too low on average and up to 0.7 (37 faces of 16 crystals), and five elements' mean surface energies within 21% of measurement; compounds' are untested."}, "notes": ["The surface stress is rough: in our test on one face of a metal, it went from 0.8 to 1.9 N/m with the mesh and the thickness.", "The cut breaks 16.3 La–Bi (3.40 to 3.67 Å) bonds per nm², for the two new faces together.", "The slab is bare and stoichiometric. A learned potential (PET-OMat) chose its cut and starting positions, from which r²SCAN+rVV10 relaxed it. A reconstruction may have been missed, and no other thickness was tried.", "The values leave out spin–orbit coupling."], "structure": {"cell": {"a": 8.692, "b": 4.23, "c": 15.323}, "sites": [["La", "4c", 0.0238, 0.25, 0.0986], ["La", "4c", 0.1797, 0.25, 0.5034], ["La", "4c", 0.2876, 0.25, 0.7997], ["C", "4c", 0.1515, 0.25, 0.94], ["Bi", "4c", 0.4154, 0.25, 0.17]], "relaxed_in": "r²SCAN+rVV10", "starting_structure": "a guess, made by putting other elements into another crystal's structure, and relaxing or resizing it with learned potentials", "slab": {"atoms": 20, "thickness_A": 15.3, "surface_cell": {"a": 4.23, "b": 8.69, "gamma": 90.0}}}, "values": {"surface_energy_J_per_m2": 0.91, "work_function_eV": 2.68, "tensile_surface_stress_averaged_over_directions_N_per_m": 0.3, "outer_atoms_move_out_from_slab_middle_A": {"La": -0.03}}, "ground_state": {"method": "r²SCAN+rVV10", "program": "dft", "energy_above_hull_meV_per_atom": 0, "magnetic_order": "none"}, "run_times": {"this_property": ["The learned potential PET-OMat, first guess at the structure, which DFT may not use (20 atoms): 10 s on 4 vCPUs (AMD EPYC).", "The learned potential PET-OMat, screening and relaxations of candidate slabs, 4 runs (at most 112 atoms): from 31 s (1 face) to 3.7 min (14 faces) on 16 vCPUs (Intel Xeon), summing to 6.4 min.", "r²SCAN+rVV10 relaxation in a fixed cell, 3 runs (cell with vacuum): from 36 s (20 atoms, 45 k-points, 5 steps) to 4.2 min (40 atoms, 27 k-points, 6 steps) on 16 vCPUs, summing to 7.5 min.", "r²SCAN+rVV10 single point, 6 runs: from 30 s (20 atoms, 455 k-points) to 5.0 min (40 atoms, 52 k-points, cell with vacuum) on 16 vCPUs, summing to 9.5 min.", "Together these used 6.3 vCPU-hours.", "These runs were for 3 cuts of its faces together."]}}